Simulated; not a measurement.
{"fragment": "N", "formula": "N", "covered_by": "Al*, 13 in the cell, or 14.3 a nm²", "face": "CoAl(110)", "about": "Part of a network of reactions for the thermal atomic layer deposition of CoAl on itself. The slab was cut from the crystal at rev-vdW-DF2's lattice (a = 2.839 Å), and is 6.2 Å thick, with its lowest 50% of atoms held and Al and Co outermost. It's the face that NiAl and RhAl have lowest in rev-vdW-DF2, and its surface energy is 5% above that of CoAl's own lowest, (210), at the middle of the film's range of chemical potentials. In rev-vdW-DF2's tests of this slab with Cl, CO and an adatom, a finer k-mesh than the energies' moved an energy of adsorption by up to 0.02 eV (0.8%), a wider cell (where the site was the same) by 0.006 eV (0.3%), and more held layers by 0.04 eV (1.9%), where the percentages are of those energies' mean size. The clean slab has no moment in rev-vdW-DF2, but r²SCAN+rVV10 has a magnetic state that is 41 meV an atom lower, which isn't used.", "method": "Plane-wave PAW DFT in our DFT code. rev-vdW-DF2 made the structures and vibrations, from starts that learned potentials proposed, and r²SCAN+rVV10, optB88-vdW and RPBE are single points on those structures. optB88-vdW is close kin to rev-vdW-DF2, so their agreement shows little. RPBE has no dispersion, so it binds large fragments too weakly, to the slab and to each other. A star marks what is adsorbed. Energies are electronic, with no zero-point energy unless they say so. PET-MAD ran with D3 dispersion. The slab is Al32Co32, with its lowest 32 atoms held, in a cell of 0.91 nm² by 22.5 Å, with a dipole correction. Its k-mesh is 2×2 shifted for structures and 3×3 shifted for energies, which are extrapolated from a Gaussian smearing of 0.2 eV. Each energy had a search for lower electronic states. rev-vdW-DF2's also tested for a magnet, and the other methods have spin only where it found one. In a bond or a structure the slab's atoms are marked (s) and the layer's (l), and z is from the slab's highest atom under the layer alone. Atoms count as bonded within 1.22 times the sum of their covalent radii plus 0.1 Å, and hollows of different stacking aren't told apart. Wavenumbers are with the slab held still, so by the reduced mass the stretch of a bond to one of its atoms is too low, by up to about half where that atom is much the lighter. The layer is held still too, so the stretch of a heavy atom's bond to one of its light atoms can be several times too low. The layer serves as the surface. Its atoms stay near their places in the lowest arrangement found in which all touch the slab, and none of the slab's moves by over about 1.8 Å. Each energy is taken against that layer alone. Whatever the equation names is added to the whole layer. Whether such a layer would form, or last at a process's temperature, isn't tested here.", "the_layer_alone_in_rev-vdW-DF2": {"copies_by_their_bonds": {"Al to 2 Al and 2 Co": 8, "Al to 2 Al": 3, "no bond to the slab": 2}, "contacts_of_bonding_length_between_copies": {"Al–Al": 30}}, "known_errors": ["Against 9 binding energies of H, O and small molecules on Ru, Rh and Ir, derived from measurements, the mean absolute error was 0.33 eV (29% of the mean size) in rev-vdW-DF2, 0.49 (43%) in r²SCAN+rVV10, 0.33 (29%) in optB88-vdW and 0.29 (25%) in RPBE. In rev-vdW-DF2, all of them were too strong. RPBE's error is mostly that of NH₃ and two alkanes, which it binds too weakly or not at all. In rev-vdW-DF2, 7 differences between them of over 0.2 eV (0.61 on average) were 25% off, and 100% had the right sign. So rev-vdW-DF2 missed our pass mark (0.2 eV and 25%, with differences under 50% off and 85% right in sign). Trends between faces are barely tested. No measured case had a halogen, a precursor or a large ligand, or was on Mo or a compound.", "That check is of clean faces. Among spectators only two values were checked, water's binding among O on Ru and CO's barrier to burning among O on Rh (with 0.44 of a layer, against the measured 0.5), and the mean absolute error was 0.18 eV (20% of the mean size) in rev-vdW-DF2, 0.33 (37%) in r²SCAN+rVV10, 0.18 (21%) in optB88-vdW and 0.27 (30%) in RPBE. These are too few for a pass.", "A lower arrangement may exist. A fragment that is no step's reactant has seldom had such a start.", "Of 161 random states and tops on covered faces, a search twice as long from another seed found one lower by over 0.1 eV for 29 (18%), by 1.12 eV at most, and only a higher one for 25. It found one for 1 of the 2 that had none.", "In 14 random cases with no spin in the narrower cells, VASP's r²SCAN+rVV10 gave the saddles' heights over their two ends within 0.008 eV of this program's on average (1.0% of their mean size), and 0.04 eV at worst."], "search": "The learned potential PET-MAD relaxed 32 starts. Another learned potential relaxed the lowest again, with more starts. DFT relaxed 2 of the proposed structures.", "reaction": "NH3(g) → N* + 1.5 H2(g)", "its_energy_eV": {"covered": {"rev-vdW-DF2": -0.93, "r²SCAN+rVV10": -0.79, "optB88-vdW": -1.18, "RPBE": -0.4, "range": "0.78 eV, 95% of their mean size (0.39 eV without RPBE)", "signs": "agree"}, "clean": {"rev-vdW-DF2": 0.05, "r²SCAN+rVV10": 0.02, "optB88-vdW": 0.01, "RPBE": 0.61}}, "rise_from_the_clean_face_eV": {"rev-vdW-DF2": -0.98, "r²SCAN+rVV10": -0.81, "optB88-vdW": -1.19, "RPBE": -1.02, "range": "0.38 eV, 38% of their mean size (0.38 eV without RPBE)", "signs": "agree"}, "in_rev-vdW-DF2": {"bonded": "N to 4 Al", "bonded_on_the_clean_face": "N to 3 Al and 2 Co", "bonds_to_the_slab_Å": {"N1–Al(l)": [1.84, 1.87, 2.02, 2.02]}, "bader_charge_e": -2.49, "work_function_eV": {"the_layer_alone": 4.09, "with_it": 3.99}, "wavenumbers_cm-1": "326 379 721", "structure_Å": "N1 0.00 0.00 2.95; Al(l) 1.06 1.50 3.10; Al(l) -1.42 1.04 1.96; Al(l) -1.08 -1.52 3.14; Al(l) 1.45 -0.99 1.96"}, "notes_on_the_results": {"doubts": ["N* moves an atom of the slab or the layer by 0.79 Å, so it doesn't simply lie on the face as that was cut."]}, "run_times": ["a search for a fragment's layers with the learned potential PET-MAD (84 atoms): 1,540 s on 16 vCPUs (AMD EPYC).", "anneals by molecular dynamics, and relaxations with a learned potential, and not DFT (77 atoms): 107 s on one shared H100.", "relaxations with a learned potential, and not DFT, 2 runs (77 to 78 atoms): 1 to 7 s each on one shared H100.", "rev-vdW-DF2 relaxation of a slab in our DFT code, 7 runs (77 to 78 atoms): 40 to 74 s each on 16 vCPUs (AMD EPYC, Intel Xeon).", "rev-vdW-DF2 single point on a slab in our DFT code, with a search for lower electronic states, 3 runs (77 to 78 atoms): 17 to 384 s each on 16 vCPUs (AMD EPYC).", "a search for a fragment's poses with the learned potential PET-MAD (78 atoms): 86 s on 16 vCPUs (AMD EPYC).", "r²SCAN+rVV10 single point on a slab in our DFT code, with a search for lower electronic states, 2 runs (77 to 78 atoms): 134 to 232 s each on 16 vCPUs (AMD EPYC, Intel Xeon).", "optB88-vdW single point on a slab in our DFT code, with a search for lower electronic states, 2 runs (77 to 78 atoms): 40 to 104 s each on 16 vCPUs (AMD EPYC, Intel Xeon).", "RPBE single point on a slab in our DFT code, with a search for lower electronic states, 2 runs (77 to 78 atoms): 21 to 22 s each on 16 vCPUs (AMD EPYC).", "rev-vdW-DF2 force constants of an adsorbate by finite differences in our DFT code (78 atoms): 50 s on 16 vCPUs (AMD EPYC)."]}